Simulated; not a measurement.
{"formula": "La2Co15Al2", "space_group": "R-3m", "property": "Bader charges", "method": {"name": "r²SCAN, with Bader's analysis of the density", "program": "our DFT code", "known_error": "In our tests on over 100 crystals, our DFT code's and VASP's mean charges of an element differed by 0.01 e in the median, and by about 0.3 e at most, in perchlorates, where our DFT code's match a calculation with all the electrons."}, "notes": ["Sites are numbered by element in the order of the structure's list, and are given only where an element's atoms differ by 0.05 e or more.", "A Bader charge is not an oxidation state: in a salt it's usually smaller, and in an alloy it also counts how the atoms share the space.", "Our own script averages the atoms' charges, and gives any maximum of the density on a bond between two like atoms of a non-metal or metalloid to those atoms.", "Electrons between the atoms, as in an electride, count as an atom's unless the density has a maximum there.", "The remaining notes are on the crystal's structure and ground state.", "r²SCAN puts the magnetic metals Cr, Fe and Co too low in energy beside many of their compounds, so one that has been made can seem unstable, most of all where that element is among its competing phases.", "r²SCAN can give a metal moments that are too large, or that the real one lacks, and can choose the wrong order."], "structure": {"cell": {"a": 8.421, "c": 12.438}, "sites": [["La", "6c", 0, 0, 0.3544], ["Co", "9d", 0.5, 0, 0.5], ["Co", "18f", 0.2795, 0, 0], ["Co", "18h", 0.1651, 0.8349, 0.1821], ["Al", "6c", 0, 0, 0.1037]], "relaxed_in": "r²SCAN", "starting_structure": "a calculated one from the Alexandria database"}, "values": {"mean_charges_e": {"La": 1.38, "Co": -0.39, "Al": 1.54}, "charges_of_unlike_sites_e": {"Co1": -0.63, "Co2": -0.32, "Co3": -0.34}, "mean_basin_volumes_Å3": {"La": 19.2, "Co": 13.4, "Al": 7.4}}, "ground_state": {"method": "r²SCAN", "program": "our DFT code", "energy_above_hull_meV_per_atom": 74, "magnetic_order": "ferromagnetic"}, "run_times": {"this_property": ["Our DFT code, r²SCAN single point with Bader charges (19 atoms, 400 k-points, spin-polarised): 2.1 min on 16 vCPUs (Intel Xeon)."]}}